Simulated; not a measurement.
{"formula": "Ba2Mn2OSe2F2", "space_group": "I4/mmm", "property": "surface energy and band edges", "of": {"face": "(0 0 1)", "terminations": ["half a plane of Se, with Ba at 1.57 Å beneath it as cut", "half a plane of Se, with Mn2O at 1.84 Å beneath it as cut"]}, "method": {"name": "r²SCAN on a slab, with HSE06 for the band edges that are marked so", "program": "dft", "known_error": "Magnets with a gap are untested, and on ten faces of other crystals ionisation energies were on average 0.8 eV too low in r²SCAN and 0.4 eV off in HSE06, and up to 1.7 and 1.1 too low."}, "notes": ["Those differ slightly, which adds to the error of any difference between the runs, and can by itself fail a check.", "The slab was started in the crystal's magnetic order, and no other was tried at the face.", "The band edges are the crystal's own, and leave out the face's states in the gap, which either side may hold.", "The moments are sizes, for each element's outermost atoms, however deep those lie. Each is within a sphere whose radius is about 0.4 of its atom's shortest bond, so a change in that bond at the face changes the value by that alone.", "The cut leaves half of one plane on each side, and a face that ends in a whole plane can have very different values.", "The slab's two sides differ, so its energy and stress are their means, and any pair of numbers is in the order of the terminations.", "The slab's atoms weren't shaken in DFT, so any distortion that orders the orbitals at the face may have been missed. In our tests with a U on six faces whose ions have a choice of orbitals, shaking lowered two surface energies, by 12 and 23%.", "The slab is bare and stoichiometric. A learned potential (PET-OMat) chose its cut and starting positions, from which r²SCAN relaxed it, with its middle held. A reconstruction may have been missed.", "The remaining notes are on the crystal's structure and ground state.", "r²SCAN can choose the wrong magnetic order, or give one to a crystal that really has none."], "caution": "Some of these results are doubtful; see the notes after them.", "structure": {"cell": {"a": 4.239, "c": 19.886}, "sites": [["Ba", "4e", 0, 0, 0.1715], ["Mn", "4c", 0, 0.5, 0], ["O", "2a", 0, 0, 0], ["Se", "4e", 0, 0, 0.4073], ["F", "4d", 0, 0.5, 0.25]], "relaxed_in": "r²SCAN", "starting_structure": "a calculated one from the Materials Project", "slab": {"atoms": 54, "thickness_A": 29.8, "surface_cell": {"a": 6.0, "b": 6.0, "gamma": 90.0}}}, "values": {"mean_surface_energy_J_per_m2": 0.83, "ionisation_energy_eV": [5.07, 5.49], "electron_affinity_eV": [3.62, 4.03], "ionisation_energy_hse06_eV": [5.83, 6.24], "electron_affinity_hse06_eV": [3.19, 3.6], "filled_surface_states_above_valence_top_eV": 0.53, "mean_tensile_surface_stress_averaged_over_directions_N_per_m": 0.0, "outer_atoms_move_out_from_slab_middle_A": [{"Se": -0.33}, {"Se": -0.24}], "moment_within_spheres_of_topmost_atoms_μB": [{"Mn": 4.02}, {"Mn": 3.99}], "their_moment_within_spheres_in_the_crystal_μB": [{"Mn": 4.02}, {"Mn": 4.02}]}, "ground_state": {"method": "r²SCAN", "program": "dft", "energy_above_hull_meV_per_atom": 0, "magnetic_order": "antiferromagnetic"}, "notes_on_the_results": {"notes": ["The cut breaks 11.1 Ba–Se (3.38 Å) and 11.1 Mn–Se (2.81 Å) bonds per nm², besides 5.6 Ba–O (3.41 Å) contacts, for the two new faces together.", "Another cut of this face, which the learned potential puts about as low or lower, wasn't calculated to the end or failed a check.", "The remaining notes are on the crystal's structure and ground state.", "Without a U, the gap in r²SCAN of a compound with moments on an open d shell can be several times too narrow."]}, "run_times": {"this_property": ["The learned potential PET-OMat, first guess at the structure, which DFT may not use (9 atoms): 13 s on 4 vCPUs (AMD EPYC).", "The learned potential PET-OMat, screening and relaxations of candidate slabs, 4 runs (at most 96 atoms): from 33 s (1 face) to 7.2 min (13 faces) on 16 vCPUs, summing to 10 min.", "r²SCAN single point, 25 runs (spin-polarised): from 9 s (18 atoms, 48 k-points) to 3.0 min (90 atoms, 6 k-points, cell with vacuum) on 16 vCPUs (AMD EPYC), summing to 27 min.", "r²SCAN single point, 5 runs (spin-polarised): from 21 s (9 atoms, 60 k-points) to 35 s (18 atoms, 30 k-points) on 4 vCPUs (AMD EPYC), summing to 2.4 min.", "r²SCAN relaxation in a fixed cell, 12 runs (spin-polarised, cell with vacuum): from 40 s (36 atoms, 9 k-points, 6 steps) to 3.5 min (90 atoms, 4 k-points, 6 steps) on 16 vCPUs (AMD EPYC), summing to 21 min.", "r²SCAN single point with band energies, 6 runs (spin-polarised, cell with vacuum): from 2.5 min (45 atoms, 10 k-points, bands at 24 k-points) to 16 min (90 atoms, 6 k-points, bands at 17 k-points) on 16 vCPUs, summing to 34 min.", "r²SCAN single point with band energies (9 atoms, 75 k-points, bands at 1 k-point, spin-polarised): 17 s on 4 vCPUs (AMD EPYC).", "HSE06 single point with band energies (9 atoms, 75 k-points, bands at 5 k-points, spin-polarised): 42 s on 16 vCPUs (AMD EPYC).", "HSE06 single point, 3 runs (9 k-points, spin-polarised, cell with vacuum): from 40 min (27 atoms) to 57 min (36 atoms) on 16 vCPUs (AMD EPYC), summing to 2.3 h.", "HSE06 single point, 3 runs (54 atoms, spin-polarised, cell with vacuum): from 40 min (3 k-points) to 1.7 h (4 k-points) on 32 vCPUs (AMD EPYC), summing to 3.1 h.", "r²SCAN single point, 2 runs (spin-polarised, cell with vacuum): 8.1 min (54 atoms, 16 k-points) and 10 min (36 atoms, 100 k-points) on 16 vCPUs (AMD EPYC).", "r²SCAN single point, 2 runs (54 atoms, 100 k-points, spin-polarised, cell with vacuum): 30 to 40 min each on 32 vCPUs (AMD EPYC).", "r²SCAN relaxation in a fixed cell, 3 runs (spin-polarised, cell with vacuum): from 7.7 min (36 atoms, 9 k-points, 5 steps) to 2.1 h (54 atoms, 49 k-points, 6 steps) on 16 vCPUs (AMD EPYC), summing to 2.5 h.", "r²SCAN single point with band energies (54 atoms, 100 k-points, bands at 38 k-points, spin-polarised, cell with vacuum): 42 min on 32 vCPUs (AMD EPYC).", "Together these used 266 vCPU-hours.", "These runs were for 7 cuts of its faces together."]}}